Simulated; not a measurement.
{"series": "recombinative desorption, as the face changes (reaction: CH₃* + H* → CH₄(g); crystal: InN; cover of the other sites: none; at two bonded surface atoms (In–CH₃ and N–H))", "what_changes": "the face", "about": "These values are gathered from the members' own records, and the series may have further members that aren't given here. A pair of members is compared in the methods that have both. The methods disagree on it if two put it in opposite orders, each by more than any stated margin, and it's otherwise too close to tell if one is within that margin. Signs are counted likewise. A percentage is null where the mean size is within the margin. Agreement between methods doesn't show that they're right.", "quantities": [{"quantity": "the reaction energy, in eV", "methods_and_checks": ["Plane-wave PAW DFT on slabs in the DFT code, with no zero-point terms. A learned potential proposed the structures, r²SCAN+rVV10 converged them, and any other method is a single point on those. This sort of step missed our check against measurements. Against 6 measured barriers to the desorption of H₂ from Si, Ge and diamond, and of HCl and HBr from Ge, with zero-point terms added and the lowest of our mechanisms for each, r²SCAN+rVV10 was off by 0.33 eV on average (15% of their mean size), and too high in 4. On the same structures the error was 0.34 eV (15%) in HSE06-D3(BJ), 0.43 eV (19%) in rev-vdW-DF2, 0.49 eV (21%) in RPBE. Of 8 differences over 0.3 eV between those cases, r²SCAN+rVV10 had the right sign in 8, and was off by 0.63 eV (39%) on average. Most of the references rest on desorption peaks with an assumed prefactor, and are uncertain by about 15%. The largest misses, on diamond, are each for one mechanism. RPBE has no dispersion term, so can put a state that dispersion binds, as it does a large adsorbed molecule, far too high. The methods' agreement is therefore also counted without it."], "members": [{"member": "(10-10)", "r²SCAN+rVV10": 1.6, "HSE06-D3(BJ)": 1.72, "rev-vdW-DF2": 1.42, "RPBE": 1.11}, {"member": "(11-20)", "note": "Its own record lists a doubt.", "r²SCAN+rVV10": 1.05, "HSE06-D3(BJ)": 1.16, "rev-vdW-DF2": 0.9, "RPBE": 0.52, "ωB97M-V": 1.2}], "agreement": {"margin": 0.03, "all methods but RPBE": {"on_each_member's_sign": {"agree": 2, "disagree": 0}, "on_each_pair's_order": {"agree": 1, "disagree": 0}}, "all methods": {"on_each_member's_sign": {"agree": 2, "disagree": 0}, "on_each_pair's_order": {"agree": 1, "disagree": 0}}, "HSE06-D3(BJ) against r²SCAN+rVV10": {"on_each_member's_sign": {"agree": 2, "disagree": 0}, "on_each_pair's_order": {"agree": 1, "disagree": 0}, "mean_difference": 0.115, "mean_absolute_difference_as_percent_of_the_mean_size": 8.7, "mean_absolute_difference_in_changes_between_members_as_percent_of_their_mean_size": 1.8}, "rev-vdW-DF2 against r²SCAN+rVV10": {"on_each_member's_sign": {"agree": 2, "disagree": 0}, "on_each_pair's_order": {"agree": 1, "disagree": 0}, "mean_difference": -0.165, "mean_absolute_difference_as_percent_of_the_mean_size": 12.5, "mean_absolute_difference_in_changes_between_members_as_percent_of_their_mean_size": 5.5}, "RPBE against r²SCAN+rVV10": {"on_each_member's_sign": {"agree": 2, "disagree": 0}, "on_each_pair's_order": {"agree": 1, "disagree": 0}, "mean_difference": -0.51, "mean_absolute_difference_as_percent_of_the_mean_size": 38.5, "mean_absolute_difference_in_changes_between_members_as_percent_of_their_mean_size": 7.3}}}]}